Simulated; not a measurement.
{"formula": "LaNi4Al6", "space_group": "P-6m2", "property": "orbital make-up of the electronic states", "method": {"name": "r²SCAN, with Löwdin's projections of the states", "program": "our DFT code", "known_error": "In our tests on 61 crystals, our DFT code and VASP agreed within 0.05 eV on a centre and 1 point on a share nine times in ten, but another choice of orbitals often changes a share by 10 to 60% of itself, and typically moves a centre by 0.1 eV, or by 0.3 for an early metal's d and 0.7 for a metal's p."}, "notes": ["Our DFT code projects the states on free atoms' orbitals, made orthogonal by Löwdin's method, and our own script averages over energy, so counts and shares are approximate.", "A shell's centre is the mean energy of the middle 80% of its filled states, over all its element's atoms, and its marks are the means around their 10% and 90% points. Its count includes its share of the bonds, so a formally empty shell has one too.", "Energies are from the Fermi level, and states are counted down to −12 eV, or −17 for La 5d and Al 3p. A shell may have gaps between its marks, so its centre is a mean and needn't be a level. Weight in a distant band can pull a mark far out, and the centre too.", "Densities of states are of both spins, and are converged to about 5%, except beside narrow peaks and in dips. Those at the Fermi level are averaged over about 0.1 eV, so beside a steep edge they take in its tail.", "The rest of the states lies in shells that aren't named, such as most elements' outer s, or in no orbital, as between the atoms. Most metals' empty p shells aren't projected on, so their neighbours' counts and shares take in part of that weight.", "The d shell of La is wide enough to take in part of the neighbours' states, so its weight in the filled states and at the Fermi level can be too high.", "The f shell of La is empty in the free atom, so its count is mixed in from other states, and its weight in the filled states and at the Fermi level depends much on the projection."], "values": {"filled_shells": {"La 5d": {"electrons_per_atom": 2.4, "centre_eV": -2.45, "lower_mark_eV": -5.8, "upper_mark_eV": -0.4}, "La 4f": {"electrons_per_atom": 0.2, "centre_eV": -1.63, "lower_mark_eV": -3.9, "upper_mark_eV": -0.3}, "Ni 3d": {"electrons_per_atom": 8.9, "centre_eV": -2.08, "lower_mark_eV": -3.4, "upper_mark_eV": -1.1}, "Al 3p": {"electrons_per_atom": 2.2, "centre_eV": -3.71, "lower_mark_eV": -8.0, "upper_mark_eV": -0.7}}, "states_at_the_fermi_level_per_eV_per_atom": 0.49, "mean_states_per_eV_per_atom_in_ranges_from_the_fermi_level": {"−1.5 to 0 eV": 0.83, "−0.3 to 0 eV": 0.43, "0 to 0.3 eV": 0.45, "0 to 1.5 eV": 0.3}, "shares_at_the_fermi_level_percent": {"Ni 3d": 36, "Al 3p": 34, "La 5d": 14, "La 4f": 2, "the rest": 14}, "states_at_the_fermi_level_per_eV_per_atom_of_its_element": {"La 5d": 0.78, "La 4f": 0.082, "Ni 3d": 0.49, "Al 3p": 0.3}}, "structure": {"cell": {"a": 6.93, "c": 3.969}, "sites": [["La", "1a", 0, 0, 0], ["Ni", "1c", "1/3", "2/3", 0], ["Ni", "3k", 0.7884, 0.2116, 0.5], ["Al", "3j", 0.533, 0.467, 0], ["Al", "3k", 0.2036, 0.7964, 0.5]], "relaxed_in": "r²SCAN", "starting_structure": "a calculated one from the Alexandria database"}, "ground_state": {"method": "r²SCAN", "program": "our DFT code", "energy_above_hull_meV_per_atom": 65, "magnetic_order": "none"}, "notes_on_the_results": {"notes": ["Within 1.5 eV of the Fermi level the density of states, per eV and atom and averaged over about 0.1 eV, is highest (2.17) at the lower end of that range. Within 1.5 eV of the Fermi level it is lowest (0.19) at +1.00 eV."]}, "run_times": {"this_property": ["Our DFT code, r²SCAN single point with density of states (11 atoms, 324 k-points, 2,057-point k-mesh for the density of states): 20 s on 16 vCPUs (AMD EPYC)."]}}